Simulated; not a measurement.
{"formula": "Cu3Zn", "space_group": "P6_3/mmc", "property": "plasma frequency and Fermi velocity", "method": {"name": "r²SCAN", "program": "The DFT code and BoltzTraP2 26.3.1", "known_error": "In our tests on 28 metals, its plasma frequencies missed the measured ones by 13% in the median and were mostly too high, most of all in the magnets Fe and FeSn, at 1.7 and 2.6 times the measured."}, "notes": ["BoltzTraP2 interpolated the bands from 7776 irreducible k-points. The sums over the Fermi surface are at 300 K, without spin–orbit coupling. The plasma frequency is Drude's, unscreened. All electrons are taken to have one mean free path λ, which isn't calculated. Correlations that make electrons heavier are left out."], "values": {"plasma_frequency_eV": 8.37, "rms_fermi_velocity_1e5_m_per_s": 11.0, "resistivity_times_mean_free_path_1e-16_ohm_m2": 7.99, "lowest_plasma_frequency_eV": 7.83, "highest_plasma_frequency_eV": 9.36, "resistivity_times_mean_free_path_along_best_axis_1e-16_ohm_m2": 6.53, "resistivity_times_mean_free_path_along_worst_axis_1e-16_ohm_m2": 9.0}, "structure": {"cell": {"a": 5.126, "c": 4.181}, "sites": [["Cu", "6h", 0.8347, 0.6694, 0.25], ["Zn", "2c", "1/3", "2/3", 0.25]], "relaxed_in": "r²SCAN", "starting_structure": "a calculated one from the Alexandria database"}, "ground_state": {"method": "r²SCAN", "program": "dft", "energy_above_hull_meV_per_atom": 0, "magnetic_order": "none"}, "notes_on_the_results": {"notes": ["The plasma frequency is 7.83 eV in the ab plane and 9.36 along c, with a root mean square of 8.37. On their own k-mesh, these sums have 0.26 states per eV and atom at the Fermi level.", "The resistivity times λ is 9.00 × 10⁻¹⁶ Ω m² in the ab plane and 6.53 along c, with a harmonic mean of 7.99."]}, "run_times": {"this_property": ["r²SCAN single point with band energies, 2 runs (8 atoms, 640 k-points): 12 s (bands at 72 k-points) and 22 s (bands at 189 k-points) on 4 vCPUs (AMD EPYC).", "r²SCAN single point with band energies, 17 runs (8 atoms, 640 k-points): from 9 s (bands at 444 k-points) to 18 s (bands at 973 k-points) on 16 vCPUs (AMD EPYC), summing to 3.8 min.", "BoltzTraP2, band interpolation and Boltzmann transport, 5 runs (8 atoms): from 11 s (6 bands, 189 irreducible k-points) to 94 s (6 bands, 2,921 irreducible k-points) on 4 vCPUs (AMD EPYC), summing to 2.4 min.", "BoltzTraP2, band interpolation and Boltzmann transport (8 atoms, 6 bands, 7,776 irreducible k-points): 7.5 min on 32 vCPUs (Intel Xeon).", "Together these used 5.2 vCPU-hours."]}}